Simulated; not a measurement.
{"formula": "TbVO3", "space_group": "Pnma", "property": "lattice thermal conductivity", "of": {"temperature_K": 300}, "method": {"name": "the phonons' Boltzmann equation with three-phonon, four-phonon and isotope scattering but none by spins, and wave-like tunnelling between branches, on forces from r²SCAN+U", "program": "Our DFT code, phono3py 4.13 and FourPhonon 1.3, with our own scripts for the force constants", "known_error": "Our test against measurement left out runs that failed such a check."}, "notes": ["The crystal is taken as perfectly ordered, and any mixing of its elements on one kind of site, as in a solid solution, would usually lower the conductivity, and greatly if their masses differ widely.", "The forces are those of the ferromagnetic state that was calculated, at 0 K. Heat that the spins carry is left out, and so is their scattering of phonons. That scattering would lower the lattice's part, above all where the spins are disordered. In our test at 300 K, MnF₂, MnO and MnTe, and NiO and Fe₂O₃ with a U, came out at 0.7 to 1.4 times their measured conductivities, but Cr₂O₃ at 3.4 times.", "The 4f levels of Tb, which scatter phonons and hold heat in a real crystal, are left out.", "An element's sites are numbered in the order in which the structure lists them.", "Wavevectors q are in the reciprocal axes of the conventional cell.", "Our tests of these vibrations against measurement had no crystal with a partly filled 4f shell in the core.", "The remaining notes are on the crystal's structure and ground state.", "Tb is calculated as trivalent, with its 4f electrons held in the core, so their moment and levels are left out. Its PAW file is pslibrary's, regenerated with an added f projector that was set by agreement with VASP.", "Tb's filled 4f level can really lie above the anions' bands, and narrow the gap greatly.", "In our tests on oxides, the gap in r²SCAN with a U missed measured ones by 0.5 eV on average, and was about as often too wide as too narrow.", "r²SCAN+U can choose the wrong magnetic order, or give one to a crystal that really has none."], "caution": "Some of these results are doubtful; see the notes after them.", "structure": {"cell": {"a": 5.693, "b": 7.547, "c": 5.284}, "sites": [["Tb", "4c", 0.0708, 0.25, 0.4807], ["V", "4a", 0, 0, 0], ["O", "4c", 0.4587, 0.25, 0.6113], ["O", "8d", 0.1901, 0.5554, 0.6962]], "relaxed_in": "r²SCAN+U (U = 1 eV on V)", "starting_structure": "a calculated one from the Materials Project"}, "values": {"conductivity_W_per_m_K": null}, "ground_state": {"method": "r²SCAN+U", "program": "our DFT code", "energy_above_hull_meV_per_atom": 0, "magnetic_order_without_4f_moments": "ferromagnetic", "kind_of_order_is_decided_in_this_method": false}, "notes_on_the_results": {"notes": ["Those differ slightly, which adds to the error of any difference between the runs, and can by itself fail a check.", "The conductivity isn't settled, since the fitted force constants miss the cubic forces by 35.9%, where the limit is 25%. That is a failure of the fit, which in a magnet or a metal can come of the electrons changing their state as the atoms move.", "The solution itself came to 7.41 W/(m K), as a mean over directions. That and the figures below may be far off, and count as no values. The force constants were fitted to the forces in 70 randomly displaced supercells, with Born charges found by perturbation theory in our DFT code with PBEsol+U, on the crystal as relaxed in that, with a U of 2.4 eV on V.", "By direction, the solution came to 7.30 W/(m K) along a, 8.08 along b and 6.86 along c.", "The heat capacity is 2.85 MJ/(m³ K). In displacements as large as classical thermal motion's, the cubic forces are 16% of the harmonic ones. The strongest bonds set that figure, which says little of a loosely held atom. Over all the modes, most of which carry little heat, the phonons' widths are on average 1.6% of their frequencies. Four-phonon collisions make 3% of the scattering of those that carry the heat.", "Half of the heat is carried by phonons below 67 cm⁻¹, and nine tenths below 257, in a spectrum that reaches 665. Half is carried by free paths of over 57 nm, in modes that hold 0.61% of the heat capacity. Half is carried by phonons that are faster than 3.0 km/s, and half by those that live longer than 17 ps. These medians follow whichever modes still carry the heat, so more scattering can raise them.", "By frequency, in steps of 50 cm⁻¹ from zero, the shares of the heat are 32, 45, 6, 1, 5, 4 and 2%, with 4% above 350. By branch, counted from the lowest at each wavevector, the first 6 carry 19, 25, 30, 2, 1 and 1%, and the other 54 together 22%.", "These are the 8 modes with the largest shares of the heat on this mesh of 315 wavevectors, each with its number of equivalent wavevectors, its frequency, speed and lifetime, and their joint share: branch 3 at q = (0, 0, 1/9), ×2, 42 cm⁻¹, 5.8 km/s, 66 ps, 5.4%; branch 3 at q = (1/7, 1/5, 0), ×4, 77 cm⁻¹, 5.5 km/s, 26 ps, 4.3%; branch 3 at q = (0, 1/5, 0), ×2, 56 cm⁻¹, 5.8 km/s, 34 ps, 3.9%; branch 3 at q = (0, 1/5, 1/9), ×4, 68 cm⁻¹, 5.4 km/s, 24 ps, 3.6%; branch 3 at q = (1/7, 0, 0), ×2, 49 cm⁻¹, 5.6 km/s, 36 ps, 3.6%; branch 3 at q = (1/7, 1/5, 1/9), ×8, 85 cm⁻¹, 4.8 km/s, 14 ps, 3.0%; branch 3 at q = (1/7, 0, 1/9), ×4, 64 cm⁻¹, 5.4 km/s, 18 ps, 2.6%; branch 1 at q = (1/7, 0, 1/9), ×4, 34 cm⁻¹, 3.0 km/s, 53 ps, 2.4%. The modes nearest Γ also stand for the longer waves that the mesh misses, so their shares, and those of the lowest frequencies, depend on the mesh.", "It would be 3% higher without four-phonon scattering, the same with one isotope of each element, and the same by relaxation times, which treat every collision as resisting the flow. Tunnelling between modes gives 5% of it, or 0.38 W/(m K), which is left out of the shares of the heat above. Our own correction for the longest sound waves, which phono3py's mesh samples poorly, gives 16% of the conductivity. In grains of 100 nm, whose walls scatter every phonon, it is 4.68 W/(m K), or 63% as much. That includes 0.38 W/(m K) of tunnelling, which was calculated again with the walls' scattering added to the modes' widths. Of the heat in those grains, tunnelling aside, half is carried below 80 cm⁻¹ and nine tenths below 297, and the lowest three branches carry 60%. With tunnelling, the conductivity within such a grain is 4.54 W/(m K) along a, 5.24 along b and 4.25 along c. Tunnelling isn't calculated again for the mean values without four-phonon scattering and with one isotope of each element, but is held at 0.38 W/(m K).", "By the fitted force constants, the lowest optical mode at Γ is 94 cm⁻¹, moving the atoms mostly along b, with 91% of its kinetic energy on Tb; and the lowest mode of the waves that double the cell, at q = (0, 1/2, 0), is 64 cm⁻¹, moving the atoms mostly along c, with 71% of its kinetic energy on Tb, 15% on O (10% on O2) and 14% on V. A mode can be low because its atoms are heavy, so these shares needn't show which atom is held most loosely.", "A separate calculation of its harmonic spectrum, by frozen waves, found no imaginary mode at its own wavevectors.", "The remaining notes are on the crystal's structure and ground state.", "The magnetic order is undecided, since the lowest states are too close to rank with confidence.", "The gap depends on the order: in r²SCAN+U and on the same k-points, another state, with opposed spins and no net moment, has a gap that is 0.17 eV wider."]}, "run_times": {"this_property": ["Drawing of randomly displaced supercells: 2 s on 4 vCPUs (AMD EPYC).", "Our DFT code, r²SCAN+U single point, 68 runs (spin-polarised): from 61 s (60 atoms, 12 k-points) to 17 min (100 atoms, 18 k-points) on 16 vCPUs, summing to 4.4 h.", "Our DFT code, r²SCAN+U single point, with its SCF unconverged, 5 runs (spin-polarised): from 8.3 min (80 atoms, 2×2×2 k-mesh) to 17 min (100 atoms, 2×2×2 k-mesh) on 16 vCPUs (AMD EPYC), summing to 64 min.", "Our DFT code, r²SCAN+U single point, 5 runs (spin-polarised): from 15 min (80 atoms, 12 k-points) to 47 min (100 atoms, 2×2×2 k-mesh) on 32 vCPUs, summing to 2.7 h.", "Our DFT code, r²SCAN+U single point (60 atoms, 12 k-points, spin-polarised): 21 min on 16 vCPUs (AMD EPYC).", "Our DFT code, PBEsol+U single point, 5 runs (20 atoms, spin-polarised): from 11 s (24 k-points, light settings) to 1.8 min (180 k-points) on 4 vCPUs, summing to 3.1 min.", "Our DFT code, PBEsol+U single point (20 atoms, 192 k-points, spin-polarised): 20 s on 16 vCPUs (AMD EPYC).", "Our DFT code, PBEsol+U search for the lowest filling of the orbitals, 2 runs (20 atoms, 18 k-points, spin-polarised, light settings): 15 to 72 s each on 4 vCPUs (AMD EPYC).", "Our DFT code, PBEsol+U relaxation (20 atoms, 90 k-points, spin-polarised, 6 steps): 46 s on 16 vCPUs (AMD EPYC).", "Our DFT code, PBEsol+U single point with band energies, 2 runs (20 atoms, 180 k-points, spin-polarised): 18 s (bands at 34 k-points) and 27 s (bands at 118 k-points) on 16 vCPUs (AMD EPYC).", "Our DFT code, PBEsol+U DFPT permittivity and Born charges with their ground state (20 atoms, 96 k-points, 384-point k-mesh for the field's response in a reduced basis, spin-polarised): 4.8 min on 16 vCPUs (AMD EPYC).", "phono3py and FourPhonon, phonon Boltzmann transport with three-phonon scattering and randomly sampled four-phonon processes, after a fit of force constants to given forces (20 atoms, 315 three-phonon q-points): 3.3 min on 16 vCPUs (AMD EPYC).", "Together these used 181 vCPU-hours."]}}